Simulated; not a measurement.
{"formula": "Ti6Ru5Ga", "space_group": "Immm", "property": "orbital make-up of the electronic states", "method": {"name": "r²SCAN, with Löwdin's projections of the states", "program": "our DFT code", "known_error": "In our tests on 61 crystals, our DFT code and VASP agreed within 0.05 eV on a centre and 1 point on a share nine times in ten, but another choice of orbitals often changes a share by 10 to 60% of itself, and typically moves a centre by 0.1 eV, or by 0.3 for an early metal's d and 0.7 for a metal's p."}, "notes": ["Our DFT code projects the states on free atoms' orbitals, made orthogonal by Löwdin's method, and our own script averages over energy, so counts and shares are approximate.", "A shell's centre is the mean energy of the middle 80% of its filled states, over all its element's atoms, and its marks are the means around their 10% and 90% points. Its count includes its share of the bonds, so a formally empty shell has one too.", "Energies are from the Fermi level, and states are counted down to −12 eV, or −17 for Ti 3d, Ga 4s and Ga 4p. A shell may have gaps between its marks, so its centre is a mean and needn't be a level. Weight in a distant band can pull a mark far out, and the centre too.", "Densities of states are of both spins, and are converged to about 5%, except beside narrow peaks and in dips. Those at the Fermi level are averaged over about 0.1 eV, so beside a steep edge they take in its tail.", "The rest of the states lies in shells that aren't named, such as most elements' outer s, or in no orbital, as between the atoms. Most metals' empty p shells aren't projected on, so their neighbours' counts and shares take in part of that weight."], "values": {"filled_shells": {"Ti 3d": {"electrons_per_atom": 2.8, "centre_eV": -2.69, "lower_mark_eV": -4.6, "upper_mark_eV": -0.7}, "Ru 4d": {"electrons_per_atom": 7.3, "centre_eV": -3.19, "lower_mark_eV": -4.6, "upper_mark_eV": -1.8}, "Ga 4s": {"electrons_per_atom": 1.2, "centre_eV": -7.67, "lower_mark_eV": -8.7, "upper_mark_eV": -3.3}, "Ga 4p": {"electrons_per_atom": 2.7, "centre_eV": -3.38, "lower_mark_eV": -5.5, "upper_mark_eV": -1.0}}, "states_at_the_fermi_level_per_eV_per_atom": 0.3, "mean_states_per_eV_per_atom_in_ranges_from_the_fermi_level": {"−1.5 to 0 eV": 0.41, "−0.3 to 0 eV": 0.29, "0 to 0.3 eV": 0.41, "0 to 1.5 eV": 1.45}, "shares_at_the_fermi_level_percent": {"Ti 3d": 71, "Ru 4d": 17, "Ga 4p": 3, "the rest": 9}, "states_at_the_fermi_level_per_eV_per_atom_of_its_element": {"Ti 3d": 0.42, "Ru 4d": 0.12, "Ga 4s": 0.004, "Ga 4p": 0.091}}, "structure": {"cell": {"a": 4.342, "b": 6.185, "c": 13.047}, "sites": [["Ti", "4g", 0, 0.2428, 0], ["Ti", "8l", 0, 0.2523, 0.331], ["Ru", "2b", 0, 0.5, 0.5], ["Ru", "4i", 0, 0, 0.1677], ["Ru", "4j", 0.5, 0, 0.3357], ["Ga", "2c", 0.5, 0.5, 0]], "relaxed_in": "r²SCAN", "starting_structure": "a calculated one from the Alexandria database"}, "ground_state": {"method": "r²SCAN", "program": "our DFT code", "energy_above_hull_meV_per_atom": 49, "magnetic_order": "none"}, "notes_on_the_results": {"notes": ["Within 1.5 eV of the Fermi level the density of states, per eV and atom and averaged over about 0.1 eV, is highest (2.15) at the upper end of that range. Within 1.5 eV of the Fermi level it is lowest (0.28) at −0.35 eV."]}, "run_times": {"this_property": ["Our DFT code, r²SCAN single point with density of states (12 atoms, 9×9×9 k-mesh, 16×16×16 k-mesh for the density of states): 71 s on 16 vCPUs (AMD EPYC)."]}}